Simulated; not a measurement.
{"fragment": "H2O", "formula": "H2O", "covered_by": "F*, 16 in the cell, or 14.6 a nm²", "face": "Ir(211)", "about": "Part of a network of reactions for the thermal atomic layer deposition of Ir on itself. The slab was cut from the crystal at rev-vdW-DF2's lattice (a = 3.859 Å), and is 8.5 Å thick, with its lowest 50% of atoms held. It has (111) terraces three atoms wide, between (100) steps. In rev-vdW-DF2's tests of this slab with Cl, CO and an adatom, a finer k-mesh than the energies' moved an energy of adsorption by up to 0.008 eV (0.4%), a wider cell (where the site was the same) by 0.009 eV (0.5%), and more held layers by 0.02 eV (1.2%), where the percentages are of those energies' mean size.", "method": "Plane-wave PAW DFT in our DFT code. rev-vdW-DF2 made the structures and vibrations, from starts that learned potentials proposed, and r²SCAN+rVV10, optB88-vdW and RPBE are single points on those structures. optB88-vdW is close kin to rev-vdW-DF2, so their agreement shows little. RPBE has no dispersion, so it binds large fragments too weakly, to the slab and to each other. A star marks what is adsorbed. Energies are electronic, with no zero-point energy unless they say so. PET-MAD ran with D3 dispersion. The slab is Ir72, with its lowest 36 atoms held, in a cell of 1.09 nm² by 22.5 Å, with a dipole correction. Its k-mesh is 2×2 shifted for structures and 3×3 shifted for energies, which are extrapolated from a Gaussian smearing of 0.2 eV. Each energy had a search for lower electronic states. rev-vdW-DF2's also tested for a magnet, and the other methods have spin only where it found one. In a bond or a structure the slab's atoms are marked (s) and the layer's (l), and z is from the slab's highest atom under the layer alone. Atoms count as bonded within 1.22 times the sum of their covalent radii plus 0.1 Å, and hollows of different stacking aren't told apart. Wavenumbers are with the slab held still, so by the reduced mass the stretch of a bond to one of its atoms is too low, by up to about half where that atom is much the lighter. The layer is held still too, so the stretch of a heavy atom's bond to one of its light atoms can be several times too low. The layer's copies are spectators, and whatever the equation names is added to them. Every structure has that same count, which stay whole on the slab but are arranged anew, and its energy is taken against the layer alone, as its own search arranged it, which needn't be the lowest way. What is added can squeeze the spectators into the rest of a small cell, which can cost more than on a wide face at this coverage. Only a metal atom that is added, bare or in a complex, may bond to spectators, and not if one of its ligands is their like. Any other bond to one counts as another species, and so as another step. Whether such a layer would form, or last at a process's temperature, isn't tested here.", "the_layer_alone_in_rev-vdW-DF2": {"copies_by_their_bonds": {"F to 2 Ir": 10, "F to 1 Ir": 6}}, "known_errors": ["Against 9 binding energies of H, O and small molecules on Ru, Rh and Ir, derived from measurements, the mean absolute error was 0.33 eV (29% of the mean size) in rev-vdW-DF2, 0.49 (43%) in r²SCAN+rVV10, 0.33 (29%) in optB88-vdW and 0.29 (25%) in RPBE. In rev-vdW-DF2, all of them were too strong. RPBE's error is mostly that of NH₃ and two alkanes, which it binds too weakly or not at all. In rev-vdW-DF2, 7 differences between them of over 0.2 eV (0.61 on average) were 25% off, and 100% had the right sign. So rev-vdW-DF2 missed our pass mark (0.2 eV and 25%, with differences under 50% off and 85% right in sign). Trends between faces are barely tested. No measured case had a halogen, a precursor or a large ligand, or was on Mo or a compound.", "That check is of clean faces. Among spectators only two values were checked, water's binding among O on Ru and CO's barrier to burning among O on Rh (with 0.44 of a layer, against the measured 0.5), and the mean absolute error was 0.18 eV (20% of the mean size) in rev-vdW-DF2, 0.33 (37%) in r²SCAN+rVV10, 0.18 (21%) in optB88-vdW and 0.27 (30%) in RPBE. These are too few for a pass.", "A lower arrangement may exist. A fragment that is no step's reactant has seldom had such a start.", "Of 161 random states and tops on covered faces, a search twice as long from another seed found one lower by over 0.1 eV for 29 (18%), by 1.12 eV at most, and only a higher one for 25. It found one for 1 of the 2 that had none.", "In 14 random cases with no spin in the narrower cells, VASP's r²SCAN+rVV10 gave the saddles' heights over their two ends within 0.008 eV of this program's on average (1.0% of their mean size), and 0.04 eV at worst."], "search": "The learned potential PET-MAD relaxed 68 starts, and then 32 changes to the lowest. Some were set aside, as it bonded to a spectator (2 starts). Another learned potential relaxed the lowest again. DFT relaxed 4 of the proposed structures.", "reaction": "H2O(g) → H2O*", "its_energy_eV": {"covered": {"rev-vdW-DF2": -1.88, "r²SCAN+rVV10": -1.74, "optB88-vdW": -1.84, "RPBE": -1.38, "range": "0.50 eV, 29% of their mean size (0.14 eV without RPBE)", "signs": "agree"}, "clean": {"rev-vdW-DF2": -0.72, "r²SCAN+rVV10": -0.9, "optB88-vdW": -0.71, "RPBE": -0.29}}, "rise_from_the_clean_face_eV": {"rev-vdW-DF2": -1.16, "r²SCAN+rVV10": -0.84, "optB88-vdW": -1.14, "RPBE": -1.09, "range": "0.32 eV, 30% of their mean size (0.32 eV without RPBE)", "signs": "agree"}, "in_rev-vdW-DF2": {"bonded": "O to 1 Ir", "bonded_on_the_clean_face": "O to 1 Ir", "bonds_to_the_slab_Å": {"O1–Ir(s)": [2.1]}, "own_bonds_Å": {"O1–H2": 1.01, "O1–H3": 1.0}, "bader_charge_e": 0.25, "bader_charges_e": {"O1": -1.04, "H2": 0.65, "H3": 0.64}, "work_function_eV": {"the_layer_alone": 7.88, "with_it": 8.01}, "wavenumbers_cm-1": "227 275 403 490 889 1009 1502 3053 3219", "to_the_nearest_spectators_Å": ["H2–F(l) 1.61", "H3–F(l) 1.75", "O1–F(l) 2.57"], "structure_Å": "O1 0.00 0.00 1.22; H2 0.76 -0.61 1.48; H3 0.05 0.85 1.75; Ir(s) 0.32 0.48 -0.80; F(l) 1.93 -1.63 1.06; F(l) 0.34 2.57 1.80; F(l) -2.40 -0.62 0.55"}, "run_times": ["a search for a fragment's layers with the learned potential PET-MAD (98 atoms): 3,313 s on 16 vCPUs (AMD EPYC).", "anneals by molecular dynamics, and relaxations with a learned potential, and not DFT (88 atoms): 56 s on one shared H100.", "relaxations with a learned potential, and not DFT, 2 runs (88 to 91 atoms): 1 s each on one shared H100.", "rev-vdW-DF2 relaxation of a slab in our DFT code, 8 runs (88 to 91 atoms): 66 to 159 s each on 16 vCPUs (AMD EPYC, Intel Xeon).", "rev-vdW-DF2 single point on a slab in our DFT code, with a search for lower electronic states, 4 runs (88 to 91 atoms): 28 to 853 s each on 16 vCPUs (AMD EPYC, Intel Xeon).", "a search for a fragment's poses with the learned potential PET-MAD (75 atoms): 208 s on 16 vCPUs (AMD EPYC).", "a search for a fragment's poses among spectators with the learned potential PET-MAD (91 atoms): 419 s on 16 vCPUs (Intel Xeon).", "r²SCAN+rVV10 single point on a slab in our DFT code, with a search for lower electronic states, 2 runs (88 to 91 atoms): 148 to 272 s each on 16 vCPUs (AMD EPYC).", "optB88-vdW single point on a slab in our DFT code, with a search for lower electronic states, 2 runs (88 to 91 atoms): 50 to 59 s each on 16 vCPUs (AMD EPYC).", "RPBE single point on a slab in our DFT code, with a search for lower electronic states, 2 runs (88 to 91 atoms): 35 to 56 s each on 16 vCPUs (AMD EPYC).", "rev-vdW-DF2 force constants of an adsorbate by finite differences in our DFT code (91 atoms): 365 s on 16 vCPUs (AMD EPYC)."]}